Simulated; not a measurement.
{"film": "amorphous La₂Hf₂O₇", "guest": "Mn", "method": "Plane-wave PAW DFT in our DFT code, at Γ, in fixed periodic cells with one added atom of the guest. Many starts were proposed by a learned potential, and r²SCAN found every structure here, with a cutoff of 330 eV, coarse grids and a held total spin. Energies are single points at those structures, with a free spin and the program's search for lower electronic states, in r²SCAN, r²SCAN+rVV10 and PBEsol at 570 eV, and in HSE06 and DD-PBE0 at 510 eV. (The cutoffs are smooth, and the program's warnings quote their upper ends, 10% higher.) Another method may prefer another site, spin or path than r²SCAN's. DD-PBE0 is PBE0 with 1/ε∞ of exact exchange, here 0.24. A full shell with a wide gap was tested for a magnetic state only in r²SCAN. There is no spin–orbit coupling, and no thermal or zero-point term. A cell's highest filled and lowest empty Kohn–Sham levels are given where they lie at the guest, shifted for its images, which can put them outside the gap.", "cells": "The film is modelled by 6 periodic cells, with no surface, which were chosen from 8 for a low energy and a wide gap. First the learned potential PET-MAD-S 1.6 quenched them from the melt at a median rate of about 80 K/ps, with springs to keep hot anions from pairing. r²SCAN, in an earlier build of our DFT code, then aged each by keeping whichever of over 100 local disturbances lowered it, and r²SCAN+rVV10 relaxed it to zero stress. This record uses 2 of them.", "check_against_measurements": "We found no measured energy of solution or charge level to check these against. Ten ions' bonds in silica, two silicate glasses and As₂Se₃ were a mean of 3.7% from those in X-ray absorption, and mostly too long, which missed our mark of 3%. The measured ions have compensating charges nearby, which these lack, and six are in a glass of another composition.", "known_errors": "Cells scatter by a median 0.14 eV, and in 10 trials another seed's first search moved the stablest energy by a mean of 0.15 eV (each about 6% of a typical one), and at worst by 0.65 eV. In cells four times as large, 9 energies at charge +1 moved by a mean of 0.02 eV (about 1%), 16 at +2 by 0.10 eV (2%), and 10 at higher charges by 0.25 eV (5%), and at worst by 0.53 eV. About a tenth of charged sites have a potential that is centred away from the guest, and can be further off. VASP's r²SCAN, at the same structures, differed from 21 energies of solution by a mean of 0.04 eV (1.5%). A search twice as hard found a site over 0.1 eV lower for 16 of 81 charges, and ended that much higher for 3. Real films have rarer and deeper sites, and other defects, than a few small cells do, and their density may differ.", "film_alone": {"atoms_in_a_cell": {"Hf": 20, "La": 20, "O": 70}, "density_g_per_cm3": 7.73, "r²SCAN_permittivity_at_Γ_as_a_median_of_three_cells": {"static": 21.91, "optical": 4.13}, "gap_at_Γ_eV": {"r²SCAN": 4.1, "r²SCAN+rVV10": 4.03, "PBEsol": 3.6, "HSE06": 5.19, "DD-PBE0": 5.84}}, "definitions": "An energy of solution is that of moving one atom from its own crystal (Mn started in its antiferromagnetic tetragonal (γ) form, which in r²SCAN and r²SCAN+rVV10 slides to bcc, relaxed in each semilocal method on a dense mesh), or from the vacuum, to the lowest site found in a cell. Any electrons go to or from the middle of that method's gap. A real contact sets another Fermi level, and each eV higher adds the charge × 1 eV, so a negative energy needn't mean that the metal dissolves. A charge is the whole cell's, and needn't be the guest's oxidation state. Its images are corrected by Kumagai and Oba's scheme. Charges from 0 to +4 were tried. A learned potential relaxed over 100 starts in a cell, in its voids and its bonds, and at each charge r²SCAN relaxed the lowest few and some others. In cell 1 r²SCAN also started from low sites found there for Ni and Ir. In cell 2 r²SCAN also started from low sites found there for Ir and Mo. The guest replaces no atom, so a slow reaction with the film could end lower. A charge has values only if r²SCAN leaves no loose electron, hole or spin in the film in at least half of the cells, though the film's own bonds may take up or give a pair of electrons. A level under 0 or over the gap lies in a band. Two of the film's atoms count as bonded up to 0.33 Å over their covalent radii's sum, unless both are Si, Ge, B or P and they share two or more N, O or C neighbours. A bond is listed as broken or made only if their distance also changes by over 0.5 Å, and a metal's contacts with metals, Si or Ge aren't listed.", "stablest_charge_at_mid-gap": {"r²SCAN": "+2", "r²SCAN+rVV10": "+2", "PBEsol": "+3", "HSE06": "+2", "DD-PBE0": "+2"}, "references'_moments_μB": {"the_free_atom": 5.0, "an_atom_of_its_crystal": {"r²SCAN": 3.7, "r²SCAN+rVV10": 3.7, "PBEsol": 0.9}}, "mean_charge_levels_over_the_valence_edge_eV": {"r²SCAN": {"+4/+3": 0.77, "+3/+2": 1.86, "+2/+1": 3.04, "+1/0": 3.69}, "r²SCAN+rVV10": {"+4/+3": 0.77, "+3/+2": 1.85, "+2/+1": 3.02, "+1/0": 3.65}, "PBEsol": {"+4/+3": 0.76, "+3/+2": 1.85, "+2/+1": 2.65, "+1/0": 3.35}, "HSE06": {"+4/+3": 0.89, "+3/+2": 2.29, "+2/+1": 4.03, "+1/0": 4.49}, "DD-PBE0": {"+4/+3": 1.25, "+3/+2": 2.63, "+2/+1": 4.34, "+1/0": 4.82}}, "methods_agree_on": {"the_stablest_charge": false, "the_sign_from_its_crystal": false, "the_sign_from_the_free_atom": true}, "by_charge": {"0": {"mean_from_its_crystal_eV": {"r²SCAN": 2.03, "r²SCAN+rVV10": 1.84, "PBEsol": 2.69}, "mean_from_the_free_atom_eV": {"r²SCAN": -1.2, "r²SCAN+rVV10": -1.62, "PBEsol": -1.86, "HSE06": -0.31, "DD-PBE0": -0.36}, "r²SCAN_lowest_sites": {"cell 1": {"film's_bonds_changed": {"broken": {"La–O": 3}, "made": {"La–O": 4}}, "neighbours_Å": "O 1.97, O 1.99, La 3.21, La 3.32", "guest's_Bader_charge_e": 0.28, "cell's_moment_μB": 5.0, "guest's_Hirshfeld_moment_μB": 4.36, "highest_filled_level": {"over_the_film's_valence_edge_eV": 2.64, "share_on_the_guest": 0.57}, "atoms_within_3.6_Å_of_the_guest_xyz": "O 1.03 -1.68 0.12; O -0.02 0.33 1.97; O -2.89 -0.83 -0.17; La -2.41 -0.05 2.03; La 2.79 1.59 0.01; La -0.22 -2.70 -1.81; La 1.21 -1.67 2.53; La -0.83 2.86 -1.47; O 3.22 -0.41 1.22; O -1.57 -1.01 -2.95"}, "cell 2": {"film's_bonds_changed": {"broken": {"Hf–O": 2, "La–O": 18}, "made": {"Hf–O": 1, "La–O": 17}}, "neighbours_Å": "O 1.95, O 2.05, O 2.05, La 3.29", "guest's_Bader_charge_e": 0.67, "cell's_moment_μB": 3.0, "guest's_Hirshfeld_moment_μB": 3.57}}}, "+1": {"mean_from_its_crystal_eV": {"r²SCAN": 0.39, "r²SCAN+rVV10": 0.2, "PBEsol": 1.13}, "mean_from_the_free_atom_eV": {"r²SCAN": -2.83, "r²SCAN+rVV10": -3.26, "PBEsol": -3.42, "HSE06": -2.21, "DD-PBE0": -2.26}, "r²SCAN_lowest_sites": {"cell 1": {"charge_correction_in_that_eV": 0.09, "film's_bonds_changed": {"broken": {"La–O": 2}, "made": {"La–O": 2}}, "neighbours_Å": "O 1.98, O 2.00, O 2.07, O 2.13, La 3.08", "guest's_Bader_charge_e": 1.06, "cell's_moment_μB": 4.0, "guest's_Hirshfeld_moment_μB": 3.97, "highest_filled_level": {"over_the_film's_valence_edge_eV": 2.64, "share_on_the_guest": 0.36}, "atoms_within_3.6_Å_of_the_guest_xyz": "O 1.07 0.15 1.66; O -1.27 -0.57 -1.44; O 0.59 1.61 -1.16; O -1.73 0.99 0.74; Hf -2.84 -0.71 -0.17; La 0.88 2.59 1.24; La 0.38 -2.83 -1.14; O 3.06 0.08 -0.50; O -1.88 -2.40 0.60; Hf 2.73 -0.95 1.20; Hf 2.54 1.59 -1.71; La -0.77 1.07 -3.23"}, "cell 2": {"charge_correction_in_that_eV": 0.03, "film's_bonds_changed": {"broken": {"Hf–O": 2, "La–O": 16}, "made": {"Hf–O": 1, "La–O": 17}}, "neighbours_Å": "O 1.95, O 1.99, O 2.06, La 3.28", "guest's_Bader_charge_e": 0.91, "cell's_moment_μB": 4.0, "guest's_Hirshfeld_moment_μB": 3.8, "highest_filled_level": {"over_the_film's_valence_edge_eV": 2.57, "share_on_the_guest": 0.55}}}}, "+3": {"mean_from_its_crystal_eV": {"r²SCAN": -0.4, "r²SCAN+rVV10": -0.64, "PBEsol": 0.23}, "mean_from_the_free_atom_eV": {"r²SCAN": -3.63, "r²SCAN+rVV10": -4.1, "PBEsol": -4.32, "HSE06": -3.34, "DD-PBE0": -3.39}, "r²SCAN_lowest_sites": {"cell 1": {"charge_correction_in_that_eV": 0.66, "film's_bonds_changed": {"broken": {"Hf–O": 1, "La–O": 3}, "made": {"La–O": 4}}, "neighbours_Å": "O 1.89, O 1.92, O 1.94, O 1.98, O 2.06", "guest's_Bader_charge_e": 1.73, "cell's_moment_μB": 4.0, "guest's_Hirshfeld_moment_μB": 3.55, "highest_filled_level": {"over_the_film's_valence_edge_eV": 0.55, "share_on_the_guest": 0.51}, "lowest_empty_level": {"over_the_film's_valence_edge_eV": 2.63, "share_on_the_guest": 0.55}, "atoms_within_3.6_Å_of_the_guest_xyz": "O 1.07 -1.55 0.12; O -1.15 -0.56 -1.44; O 1.10 0.46 1.54; O -1.62 0.94 0.64; O 0.62 1.57 -1.19; Hf -2.86 -0.66 -0.25; Hf 2.72 -0.75 1.11; O -1.96 -2.36 0.48; La 0.86 2.79 1.13; O 3.11 -0.11 -0.80; La 0.19 -2.92 -1.46; Hf 2.56 1.59 -1.80"}, "cell 2": {"charge_correction_in_that_eV": 0.64, "film's_bonds_changed": {"broken": {"Hf–O": 1, "La–O": 8}, "made": {"Hf–O": 3, "La–O": 7}}, "neighbours_Å": "O 1.92, O 1.94, O 1.97, O 2.00, O 2.15", "guest's_Bader_charge_e": 1.74, "cell's_moment_μB": 4.0, "guest's_Hirshfeld_moment_μB": 3.6, "highest_filled_level": {"over_the_film's_valence_edge_eV": -0.05, "share_on_the_guest": 0.49}, "lowest_empty_level": {"over_the_film's_valence_edge_eV": 2.12, "share_on_the_guest": 0.55}, "atoms_within_3.6_Å_of_the_guest_xyz": "O -0.60 1.17 1.39; O 0.95 -1.41 -0.93; O -0.36 -1.50 1.23; O 0.95 1.59 -0.75; O -1.78 -0.20 -1.18; Hf 0.49 -3.07 0.23; La -2.96 0.59 0.91; La 2.26 0.07 -2.25; La 0.52 -0.08 3.15; O -2.29 2.36 -0.87; O 2.65 -0.57 2.12"}}}, "+4": {"mean_from_its_crystal_eV": {"r²SCAN": 0.87, "r²SCAN+rVV10": 0.6, "PBEsol": 1.27}, "mean_from_the_free_atom_eV": {"r²SCAN": -2.35, "r²SCAN+rVV10": -2.85, "PBEsol": -3.28, "HSE06": -1.64, "DD-PBE0": -1.72}, "r²SCAN_lowest_sites": {"cell 1": {"charge_correction_in_that_eV": 1.17, "film's_bonds_changed": {"broken": {"Hf–O": 1, "La–O": 3}, "made": {"La–O": 5}}, "neighbours_Å": "O 1.78, O 1.80, O 1.90, O 1.91, O 1.94", "guest's_Bader_charge_e": 1.92, "cell's_moment_μB": 3.0, "guest's_Hirshfeld_moment_μB": 2.64, "highest_filled_level": {"over_the_film's_valence_edge_eV": -0.33, "share_on_the_guest": 0.33}, "lowest_empty_level": {"over_the_film's_valence_edge_eV": 1.4, "share_on_the_guest": 0.55}, "atoms_within_3.6_Å_of_the_guest_xyz": "O 0.61 1.35 -0.98; O 1.06 -1.46 0.02; O -1.15 -0.57 -1.39; O -1.56 0.86 0.69; O 1.05 0.40 1.58; Hf -2.88 -0.71 -0.22; Hf 2.74 -0.76 1.17; O -1.95 -2.39 0.51; La 0.88 2.76 1.27; O 3.16 -0.14 -0.74; La 0.18 -3.00 -1.45; Hf 2.62 1.53 -1.76"}, "cell 2": {"charge_correction_in_that_eV": 0.89, "film's_bonds_changed": {"broken": {"Hf–O": 3, "La–O": 17}, "made": {"Hf–O": 1, "La–O": 16}}, "guest's_Bader_charge_e": 1.87, "cell's_moment_μB": 3.0, "guest's_Hirshfeld_moment_μB": 2.67, "highest_filled_level": {"over_the_film's_valence_edge_eV": -0.2, "share_on_the_guest": 0.38}, "lowest_empty_level": {"over_the_film's_valence_edge_eV": 1.27, "share_on_the_guest": 0.51}}}}}, "doubts": ["Some of these results are doubtful; see the notes after them."], "notes_on_the_results": {"doubts": ["At charge 0 in cell 2, the charge may only just stay at the guest, as it didn't in the search's first look, which can have been at another site.", "At charge +1 in cell 2, the charge may only just stay at the guest, as it didn't in the search's first look, which can have been at another site.", "At charge +2 in cell 2, the film ends 0.08 eV lower in r²SCAN once the guest is taken out again, and that gain isn't counted.", "At charge +3 in cell 2, the film ends 0.08 eV lower in r²SCAN once the guest is taken out again, and that gain isn't counted."]}, "run_times": ["the guest's starting places, by geometry alone, 2 runs: 7 to 8 s each on 4 vCPUs (AMD EPYC 9755).", "relaxations with a learned potential, and not DFT, 20 runs (111 atoms): 3 to 18 s each on one shared H100.", "relaxations at each charge, in r²SCAN at the searches' cutoff, in our DFT code, 2 runs (111 atoms): 267 to 487 s each on one H100.", "relaxations at each charge, in r²SCAN at the searches' cutoff, in our DFT code, 11 runs (111 atoms): 1,129 to 4,559 s each on 4 vCPUs (AMD EPYC 9755).", "single points in r²SCAN, then r²SCAN+rVV10, then PBEsol, with the search for lower states, in our DFT code, 12 runs (110 to 111 atoms): 383 to 1,250 s each on 8 vCPUs (AMD EPYC 9755, Intel Xeon).", "single points in HSE06, then DD-PBE0, with the search for lower states, in our DFT code, 12 runs (110 to 111 atoms): 18 to 59 s each on one H100.", "relaxations of the film with the guest taken out, in r²SCAN at the searches' cutoff, in our DFT code, 4 runs (110 atoms): 495 to 1,157 s each on 4 vCPUs (AMD EPYC 9755).", "single points in r²SCAN, with the search for lower states, in our DFT code, 4 runs (110 atoms): 300 to 858 s each on 8 vCPUs (AMD EPYC 9755).", "the free atom in r²SCAN, in our DFT code (1 atoms): 28 s on 8 vCPUs (AMD EPYC).", "the free atom in r²SCAN+rVV10, in our DFT code (1 atoms): 37 s on 8 vCPUs (AMD EPYC).", "the free atom in PBEsol, in our DFT code (1 atoms): 21 s on 8 vCPUs (AMD EPYC).", "the free atom in HSE06, in our DFT code (1 atoms): 31 s on 8 vCPUs (AMD EPYC).", "the free atom in DD-PBE0, in our DFT code (1 atoms): 72 s on 8 vCPUs (Intel Xeon).", "the guest's own crystal, relaxed in r²SCAN, in our DFT code (2 atoms): 22 s on 8 vCPUs (AMD EPYC).", "the guest's own crystal, relaxed in r²SCAN+rVV10, in our DFT code (2 atoms): 30 s on 8 vCPUs (AMD EPYC).", "the guest's own crystal, relaxed in PBEsol, in our DFT code (2 atoms): 14 s on 8 vCPUs (AMD EPYC)."]}